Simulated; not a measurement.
{"formula": "BaRu2O6", "space_group": "Pbam", "property": "dielectric response", "method": {"name": "r²SCAN finite displacements for the vibrations and the Born charges, by forces and Berry phases, and HSE06 perturbation theory for the electronic permittivity, at 0 K, in its magnetic order", "program": "dft", "known_error": "In our tests of this method on magnetic insulators in which HSE06 gave a value, most of them with a U, the electronic permittivity was typically 5% from the measured one (12 crystals, whose mean errors reached 10%), and the static one typically 7% (15, many measured at room temperature, whose mean errors reached 21%), but no tested crystal had a moment on a 4d or 5d metal."}, "notes": ["Perturbation theory here doesn't take r²SCAN with spin, so the electronic permittivity is HSE06's, on the same structure.", "The indices and the reflectance, at normal incidence, hold well below the gap and above the vibrations, and the polarisability is by Clausius and Mossotti's relation. A single permittivity is a mean over directions, and the single index and the reflectance follow from the mean electronic permittivity. The principal indices are listed lowest first, and the birefringence is their spread.", "Tensors have x along a and y in the plane of a and b, and a Born tensor is that of the atom at its site's listed position, with a row for each direction of the field. An element's sites are numbered in the structure's order.", "The listed frequencies are harmonic, at Γ and transverse, with each degenerate set given once. Stability away from Γ wasn't calculated.", "The remaining notes are on the crystal's structure and ground state.", "r²SCAN can choose the wrong magnetic order, or give one to a crystal that really has none."], "caution": "Some of these results are doubtful; see the notes after them.", "values": {"static_permittivity": 43.5, "electronic_permittivity": 9.88, "ionic_permittivity": 33.7, "refractive_index": 3.14, "principal_refractive_indices": [2.835, 2.859, 3.663], "birefringence": 0.828, "reflectance_below_the_gap": 0.267, "electronic_polarisability_Å3_per_formula_unit": 20.7, "static_permittivity_tensor": [[19.4, 0, 0], [0, 31.8, 0], [0, 0, 79.5]], "electronic_permittivity_tensor": [[8.17, 0, 0], [0, 8.04, 0], [0, 0, 13.4]], "born_charges_e": [{"site": "Ba", "mean": 2.99, "tensor": [[3.65, -0.32, 0], [-0.65, 2.54, 0], [0, 0, 2.76]]}, {"site": "Ru", "mean": 8.2, "tensor": [[5.88, 0.96, 0], [-1.59, 7.14, 0], [0, 0, 11.59]]}, {"site": "O1", "mean": -3.92, "tensor": [[-1.08, -0.16, 0], [0.17, -1.2, 0], [0, 0, -9.48]]}, {"site": "O2", "mean": -3.22, "tensor": [[-4.3, -2.37, 0], [-2.63, -3.45, 0], [0, 0, -1.9]]}, {"site": "O3", "mean": -2.56, "tensor": [[-2.32, 0.12, 0], [0.93, -3.76, 0], [0, 0, -1.59]]}], "infrared_active_frequencies_cm-1": [64, 73, 100, 124, 137, 150, 192, 221, 281, 298, 310, 337, 348, 360, 370, 464, 493, 497, 538, 615, 644, 696], "permittivity_that_each_adds": [0.05, 1.62, 0.14, 0.04, 0.88, 0.65, 0.51, 16.1, 0.01, 0.03, 4.0, 2.3, 0.35, 0.0, 0.0, 1.46, 0.69, 0.17, 3.55, 1.02, 0.06, 0.02], "other_optical_frequencies_cm-1": [78, 107, 121, 132, 133, 189, 212, 220, 236, 285, 289, 290, 301, 317, 318, 343, 344, 367, 395, 407, 475, 504, 519, 543, 553, 612, 613, 630, 686], "highest_polar_longitudinal_frequency_cm-1": 816}, "structure": {"cell": {"a": 6.037, "b": 10.097, "c": 3.815}, "sites": [["Ba", "2a", 0, 0, 0], ["Ru", "4h", 0.0758, 0.3549, 0.5], ["O", "4g", 0.0846, 0.3519, 0], ["O", "4h", 0.1177, 0.7973, 0.5], ["O", "4h", 0.1935, 0.5357, 0.5]], "relaxed_in": "r²SCAN", "starting_structure": "a calculated one from the Open Quantum Materials Database"}, "ground_state": {"method": "r²SCAN", "program": "dft", "energy_above_hull_meV_per_atom": 62, "magnetic_order": "antiferromagnetic"}, "notes_on_the_results": {"notes": ["Of the 33.7 that the ions add to the mean permittivity, 16.1 comes from the vibration at 221 cm⁻¹ (kinetic energy 82% O and 18% Ru), 4.00 from that at 310 cm⁻¹ (73% O and 27% Ru) and 3.55 from that at 538 cm⁻¹ (99% O). The lowest vibration that adds 0.1 or more is at 73 cm⁻¹ (71% Ba, 18% Ru and 12% O), and adds 1.62. The polar vibrations' mean frequency, weighted by what each adds and taken over inverse squares, is 201 cm⁻¹.", "The lowest optical vibration's kinetic energy is 97% Ba, and the highest one's 100% O.", "Where the gap without exact exchange is narrow or closed, as it is here, HSE06's electronic permittivity can be far off.", "Whether it has a gap depends on its magnetic state, since it is a metal in at least one other that was tried.", "The structure's symmetry forbids piezoelectricity.", "For comparison, the crystal was relaxed again and calculated wholly in PBEsol, with a U of 3.5 eV on Ru. Its volume there is 1.3% smaller. Its gap on the k-mesh is then 0.57 eV. That gives a mean electronic permittivity of 13.99 and a static one of 38.1, with the lowest vibration at 63 cm⁻¹. That relaxation, and any run in PBEsol with phonons or Berry phases, count in this record's times, but not in its values.", "The remaining notes are on the crystal's structure and ground state.", "The crystal lies 62 meV per atom above another structure of this formula, one built by analogy with a form of SrRu₂O₆, in space group P-31m.", "Without a U, the gap in r²SCAN of a compound with moments on an open d shell can be several times too narrow.", "The ground state leaves out spin–orbit coupling, which is strong on Ru, and can change or remove the moments, and with them the order and any gap."]}, "run_times": {"this_property": ["r²SCAN finite-difference Γ-point phonons with their ground state (36 atoms, 80 k-points, spin-polarised): 24 min on 16 vCPUs (AMD EPYC).", "r²SCAN single point with Berry-phase polarisation, 19 runs (36 atoms, 120 k-points, spin-polarised): 37 s to 1.9 min each on 16 vCPUs (AMD EPYC), summing to 28 min.", "HSE06 single point (36 atoms, 24 k-points, spin-polarised): 78 s on 16 vCPUs (AMD EPYC).", "HSE06 DFPT permittivity and Born charges with their ground state (36 atoms, 24 k-points, further k-points of its own for the field's response, spin-polarised): 26 min on 32 vCPUs (AMD EPYC).", "PBEsol+U single point (36 atoms, 24 k-points, spin-polarised): 34 s on 4 vCPUs (AMD EPYC).", "PBEsol+U single point, 2 runs (36 atoms, spin-polarised): 21 s (96 k-points) and 24 s (80 k-points) on 16 vCPUs (AMD EPYC).", "PBEsol+U relaxation (36 atoms, 54 k-points, spin-polarised, 6 steps): 27 s on 16 vCPUs (AMD EPYC).", "PBEsol+U single point with band energies, 2 runs (36 atoms, 80 k-points, spin-polarised): 25 s (bands at 16 k-points) and 50 s (bands at 73 k-points) on 16 vCPUs (AMD EPYC).", "PBEsol+U DFPT Γ-point phonons, permittivity and Born charges with their ground state (36 atoms, 80 k-points, further k-points of its own for the field's response, spin-polarised): 9.6 min on 16 vCPUs (AMD EPYC).", "Together these used 31 vCPU-hours."]}}